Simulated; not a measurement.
{"formula": "HgCd2S3", "space_group": "Cc", "property": "point defect", "of": {"defect": "Li on Hg's site"}, "method": {"name": "r²SCAN+rVV10 supercell at one k-point, searched from several starting structures in PBEsol, corrected for its size, and set against HSE06's band edges", "program": "VASP 6.6.1, with our DFT code for the band edges and the permittivity, and pydefect 0.10.1 for the correction", "known_error": "Twenty-four acceptors' levels were 0.26 eV from measured ones on average, and mostly too deep; formation energies were 0.5 eV off for Schottky and Frenkel pairs, nearly all in halides, and a like calculation of neutral oxygen vacancies was 0.8 eV off."}, "notes": ["Charges from +1 to −1 were calculated, in a supercell of 48 atoms whose images lie 11.0 Å apart. There, at one mean-value k-point, away from Γ, VASP relaxed eight defect structures with PBEsol, and then, with r²SCAN+rVV10, the best at each charge that the defect held. A relaxation stops, often at its first step in the second functional, once it is predicted to gain under 4 meV more in the first or 8 meV in the second, and that gain is counted. One that runs out of steps may have up to 50 meV left. The size correction (after Kumagai and Oba) uses a static permittivity of 11.8 to 12.6 by axis.", "The remaining notes are on the crystal's structure and ground state.", "Without spin–orbit coupling, a narrow gap in r²SCAN+rVV10 of a compound of Sb, Te, Hg or Tl can be too wide as well as too narrow."], "structure": {"cell": {"a": 7.182, "b": 12.436, "c": 7.188, "beta": 109.53}, "sites": [["Hg", "4a", 0, 0.0841, 0], ["Cd", "4a", 0.0001, 0.25, 0.5002], ["Cd", "4a", 0.4985, 0.0829, 0.5002], ["S", "4a", 0.3729, 0.4159, 0.123], ["S", "4a", 0.3739, 0.2483, 0.6266], ["S", "4a", 0.3774, 0.0837, 0.1266]], "relaxed_in": "r²SCAN+rVV10", "starting_structure": "a calculated one from the Alexandria database"}, "values": {"host_band_gap_eV": 1.52, "stable_charges": [1, 0, -1], "transition_levels": [{"charges": "+1/0", "above_valence_band_eV": 0.04, "below_conduction_band_eV": 1.48}, {"charges": "0/-1", "above_valence_band_eV": 0.06, "below_conduction_band_eV": 1.47, "kind": "shallow acceptor"}], "formation_energy_with_fermi_level_at_valence_band_top_eV": {"+1": 1.06, "0": 1.1, "-1": 1.16}, "formation_energy_with_fermi_level_in_mid_gap_eV": 0.39, "growth_for_these_energies": {"favours_the_defect": "most", "chemical_potentials_from_elements_at_0_K_eV": {"Li": -2.27, "Hg": -0.48}, "in_equilibrium_with": ["the phases into which the crystal would decompose, in its place", "elemental S", "solid CdS from the Materials Project", "solid Li₂S from the Materials Project"]}}, "ground_state": {"method": "r²SCAN+rVV10", "program": "our DFT code", "energy_above_hull_meV_per_atom": 18, "magnetic_order": "none"}, "notes_on_the_results": {"notes": ["Aligned by the mean electrostatic potential, HSE06's valence-band top lies 0.35 eV below r²SCAN+rVV10's, and its conduction-band bottom 0.28 eV above r²SCAN+rVV10's, whose gap is 0.89 eV with the supercell's settings. These values leave out spin–orbit coupling, which hardly changes the ground state's gap. Unless it is said below, a deep level stays put while those edges move, so its depth changes by that edge's shift.", "The level (0/−1) is shallow: no deeper state of its hole was found by a search that began in PBEsol, and a hydrogen-like model with a calculated band mass of 0.59 free-electron masses binds it by roughly 0.055 eV.", "At a charge of −1, it has 4 S at 2.43 to 2.46 Å, where Hg had 4 S at 2.56 Å. At a charge of +1, it has 4 S at 2.32 to 2.42 Å, where Hg had 4 S at 2.56 Å, and lies 0.5 Å off the site, and 2 S atoms have moved 1.1 Å off their sites.", "These energies put the crystal 18 meV per atom above its competing phases of other formulas, which is within the functional's error, so it is taken as level with them, which narrows the chemical potentials' range or fixes them.", "With the Fermi level less than 0.37 eV below the conduction-band bottom its energy is below zero, so it would form until it had pushed the Fermi level back.", "The level (+1/0) lies so near the valence-band top that the charge +1 may not be stable. Places off the site weren't searched at a charge of −1, and so small an ion may lie lower at one. This Li has no valence electron left to give once the defect's charge is −1, so at +1 the further holes are on the host's atoms, some of which may have formed a new bond. Only the nearest neighbours are listed, so longer bonds may be left out."]}, "run_times": {"this_property": ["Our DFT code, r²SCAN single point, 2 runs (12 atoms): 10 s (32 k-points) and 32 s (135 k-points) on 4 vCPUs (AMD EPYC).", "Our DFT code, r²SCAN single point with band energies (12 atoms, 84 k-points, bands at 150 k-points): 22 s on 16 vCPUs (AMD EPYC).", "Our DFT code, r²SCAN single point with band energies, 2 runs (12 atoms): 18 s (4×4×4 k-mesh, bands at 4 k-points) and 33 s (84 k-points, bands at 5 k-points) on 4 vCPUs (AMD EPYC).", "Our DFT code, HSE06 single point (12 atoms, 63 k-points): 2.4 min on 16 vCPUs (AMD EPYC).", "Our DFT code, r²SCAN DFPT Γ-point phonons, permittivity and Born charges with their ground state (12 atoms, 84 k-points, 288-point k-mesh for the density and further k-points of its own for the field's response): 5.0 min on 16 vCPUs (AMD EPYC).", "pydefect, finite-size charge corrections, 7 runs: 2 to 3 s each on 4 vCPUs (AMD EPYC), summing to 18 s.", "Its runs, timed or not, include those on the perfect crystal, and any on an element, but not those behind its hull of competing phases."]}}